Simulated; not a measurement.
{"formula": "Sc2Pd4GaAl", "space_group": "P-3m1", "property": "plasma frequency and Fermi velocity", "method": {"name": "r²SCAN", "program": "The DFT code and BoltzTraP2 26.3.1", "known_error": "In our tests on 28 metals, its plasma frequencies missed the measured ones by 13% in the median and were mostly too high, most of all in the magnets Fe and FeSn, at 1.7 and 2.6 times the measured."}, "notes": ["BoltzTraP2 interpolated the bands from 449 irreducible k-points. The sums over the Fermi surface are at 300 K, without spin–orbit coupling. The plasma frequency is Drude's, unscreened. All electrons are taken to have one mean free path λ, which isn't calculated. Correlations that make electrons heavier are left out."], "structure": {"cell": {"a": 4.266, "c": 8.62}, "sites": [["Sc", "2d", "1/3", "2/3", 0.2489], ["Pd", "2d", "1/3", "2/3", 0.5846], ["Pd", "2d", "1/3", "2/3", 0.9139], ["Ga", "1a", 0, 0, 0], ["Al", "1b", 0, 0, 0.5]], "relaxed_in": "r²SCAN", "starting_structure": "a calculated one from the Open Quantum Materials Database"}, "values": {"plasma_frequency_eV": 4.97, "rms_fermi_velocity_1e5_m_per_s": 4.97, "resistivity_times_mean_free_path_1e-16_ohm_m2": 10.9, "lowest_plasma_frequency_eV": 3.81, "highest_plasma_frequency_eV": 5.46, "resistivity_times_mean_free_path_along_best_axis_1e-16_ohm_m2": 9.25, "resistivity_times_mean_free_path_along_worst_axis_1e-16_ohm_m2": 17.1}, "ground_state": {"method": "r²SCAN", "program": "dft", "energy_above_hull_meV_per_atom": 31, "magnetic_order": "none"}, "notes_on_the_results": {"notes": ["The plasma frequency is 5.46 eV in the ab plane and 3.81 along c, with a root mean square of 4.97. On their own k-mesh, these sums have 0.65 states per eV and atom at the Fermi level.", "The resistivity times λ is 9.25 × 10⁻¹⁶ Ω m² in the ab plane and 17.1 along c, with a harmonic mean of 10.9."]}, "run_times": {"this_property": ["r²SCAN single point with band energies (8 atoms, 405 k-points, bands at 69 k-points): 15 s on 4 vCPUs (Intel Xeon).", "r²SCAN single point with band energies, 4 runs (8 atoms, 405 k-points): from 8 s (bands at 198 k-points) to 15 s (bands at 320 k-points) on 16 vCPUs (AMD EPYC), summing to 45 s.", "BoltzTraP2, band interpolation and Boltzmann transport, 3 runs (8 atoms, 5 bands): from 6 s (69 irreducible k-points) to 8 s (449 irreducible k-points) on 4 vCPUs (Intel Xeon), summing to 22 s.", "Together these used 14 vCPU-minutes."]}}